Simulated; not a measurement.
{"formula": "K2Zn3AlF12", "space_group": "R-3m", "property": "magnetocrystalline anisotropy and orbital moments", "method": {"name": "r²SCAN with spin–orbit coupling, by second variation with a local stand-in for r²SCAN's exchange–correlation kernel in the spins' response", "program": "dft", "known_error": "On 20 ferromagnetic metals in our tests, given their measured structures and orders, it had the measured easy direction for 15 and the anisotropy constant within a factor of two for 10, but another order can reverse its sign."}, "notes": ["These values belong to the calculated collinear order, which may well not be the real one, and another order would have others.", "The finest k-mesh has 1,568 points, with 146 empty bands and a smearing of 0.1 eV.", "An element's sites are numbered as they come in the structure.", "The remaining notes are on the crystal's structure and ground state.", "Without a U, r²SCAN can turn an insulating oxide or halide with moments into a metal.", "r²SCAN can give a metal moments that are too large, or that the real one lacks, and can choose the wrong order."], "caution": "The crystal's structure or ground state is in some doubt; see the notes after the results.", "structure": {"cell": {"a": 7.129, "c": 17.664}, "sites": [["K", "6c", 0, 0, 0.3426], ["Zn", "9d", 0.5, 0, 0.5], ["Al", "3a", 0, 0, 0], ["F", "18h", 0.1211, 0.8789, 0.9433], ["F", "18h", 0.1289, 0.8711, 0.198]], "relaxed_in": "r²SCAN", "starting_structure": "a calculated one from the Alexandria database"}, "values": {"anisotropy_constant_MJ_per_m3": null}, "ground_state": {"method": "r²SCAN", "program": "dft", "energy_above_hull_meV_per_atom": 22, "magnetic_order": "ferromagnetic", "kind_of_order_is_decided_in_this_method": false}, "notes_on_the_results": {"notes": ["None of the figures below is given as a value, since it is an oxide or a halide that comes out as a metal, which is often false and then spoils the anisotropy.", "Spin–orbit coupling is added to the collinear state by second variation. In r²SCAN the spin moments within atomic spheres are Zn 0.11, F2 0.08 μB.", "The spins come out lying in the plane at right angles to c. Along c they cost 0.0177 meV per magnetic atom more, so K = −0.0329 MJ/m³, to within about 0.0029 from the k-points and their smearing.", "Orbital moments within atomic spheres, in second variation, with the spins along c and then along a, and positive where parallel to the atom's spin: Zn 0.016 and 0.007 μB.", "The remaining notes are on the crystal's structure and ground state.", "The crystal's relaxation moved far from the starting structure.", "The magnetic order is undecided, since a rougher run with opposed spins, which are slight within the atomic spheres, ended near or below parallel spins and wasn't followed up."]}, "run_times": {"this_property": ["r²SCAN single point with force-theorem magnetic anisotropy, 2 runs (18 atoms, 196 k-points, spin-polarised): 22 s and 74 s (1,568-point k-mesh for the non-self-consistent bands) on 16 vCPUs (AMD EPYC).", "pymatgen, Ewald sums of magnetic dipoles: 1 s on 4 vCPUs (AMD EPYC).", "Together these used 26 vCPU-minutes."]}}